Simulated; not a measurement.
{"formula": "KIF6", "space_group": "R-3", "property": "spin–orbit splittings at the band edges", "method": {"name": "r²SCAN with spin–orbit coupling", "program": "dft", "known_error": "In our tests on 11 semiconductors with no atom heavier than tellurium, r²SCAN's split-off energies were typically 5% under the measured ones (in Carrier and Wei, arXiv:cond-mat/0403409), while its gaps are usually too narrow, and its spin splittings have had only one test against measurement (Sakano et al., arXiv:1205.3005)."}, "notes": ["The bands, and so the gap, were made self-consistent with spin–orbit coupling, with no atom moved.", "The crystal has an inversion, which with time reversal keeps every level twofold, so no band's spins are split.", "Coordinates of k are in the reciprocal axes of the conventional cell.", "The remaining notes are on the crystal's structure and ground state.", "The gap of a halide in r²SCAN is typically 25 to 35% too narrow, by our tests.", "With spin–orbit coupling a gap in r²SCAN is usually too narrow, so it needn't be nearer the real one than the gap without."], "values": {"r²SCAN_gap_without_the_coupling_eV": 4.22, "r²SCAN_gap_with_the_coupling_eV": 3.85, "valence_top_at": "near k = (0.01, 0, 0.82)", "conduction_bottom_at": "zone-boundary point k = (0.5, 0, 0.5)", "valence_spin_splitting_meV": 0, "valence_spin_splitting_coefficient_α_eV_Å": 0, "conduction_spin_splitting_meV": 0, "conduction_spin_splitting_coefficient_α_eV_Å": 0}, "structure": {"cell": {"a": 7.551, "c": 7.584}, "sites": [["K", "3a", 0, 0, 0], ["I", "3b", 0, 0, 0.5], ["F", "18f", 0.0602, 0.2336, 0.6602]], "relaxed_in": "r²SCAN", "starting_structure": "a calculated one from the Open Quantum Materials Database"}, "ground_state": {"method": "r²SCAN", "program": "dft", "energy_above_hull_meV_per_atom": 29, "magnetic_order": "none"}, "notes_on_the_results": {"notes": ["Without the coupling, the conduction edge at the zone-boundary point k = (0.5, 0, 0.5) has three levels within 970 meV. With it, the second pair of levels there lies 821 meV higher than the first, and the third 1.48 eV higher. The closest fit to one threefold level has a split-off energy of 943 meV. That doesn't count as a value, since levels so far apart may be unrelated, and fit by chance.", "Without the coupling, the valence edge isn't a threefold level that lies clear of the other bands, so it gets no split-off energy.", "The remaining notes are on the crystal's structure and ground state.", "Another structure of this formula, one built by analogy with a form of KAuF₆, in space group P1, lies 25 meV per atom below the crystal."]}, "run_times": {"this_property": ["r²SCAN+SOC single point with band energies (8 atoms, 81 k-points, with a search for the band edges over many further k-points): 7 s on 16 vCPUs (Intel Xeon)."]}}